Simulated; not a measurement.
{"formula": "LaSeF", "space_group": "P-6m2", "property": "relaxed structure and formation energy", "method": {"name": "r²SCAN", "program": "dft", "known_error": "On oxides and halides in our tests, it missed measured formation enthalpies by 0.07 eV per atom and volumes by 1% on average. Its competing phases and elements may have used one too. Put on one zero, their energies agreed within 0.13 meV per atom in nine of ten, but about one magnetic run in fifty ended in another state."}, "notes": ["A learned potential took the relaxation's first steps, and DFT finished it. No distortion of lower symmetry was looked for, except any that an order of spins or orbitals brings, so the crystal may be unstable against one.", "The hull is built from a list of measured and predicted phases of these elements, in the same method. Most of those were relaxed by a learned potential and then loosely by DFT, which in a few left the potential's cell as it was.", "The formation energy is relative to double hcp La, trigonal Se and F₂ molecules.", "The gap in r²SCAN is typically 20 to 30% too narrow, by our tests."], "structure": {"cell": {"a": 4.199, "c": 4.206}, "sites": [["La", "1a", 0, 0, 0], ["Se", "1d", "1/3", "2/3", 0.5], ["F", "1e", "2/3", "1/3", 0]], "relaxed_in": "r²SCAN", "before_relaxation": {"source": "a calculated one from the Alexandria database", "space_group": "P-6m2", "cell": {"a": 4.212, "c": 4.212}, "sites": [["La", "1a", 0, 0, 0], ["Se", "1d", "1/3", "2/3", 0.5], ["F", "1e", "2/3", "1/3", 0]]}}, "values": {"formation_energy_eV_per_atom": -3.33, "energy_above_hull_meV_per_atom": 16, "cohesive_energy_eV_per_atom": 5.78, "band_gap_eV": 1.73, "gap_is_direct": true, "least_direct_gap_eV": 1.73, "density_g_per_cm3": 6.13, "volume_Å3_per_atom": 21.41, "magnetic_order": "none", "dimensions_of_bonding": 3, "is_polar": false, "nearest_neighbours_Å": {"La–F": 2.42, "La–Se": 3.21}, "neighbours": {"La": "3 F at 2.42 Å and 6 Se at 3.21 Å", "Se": "6 La at 3.21 Å", "F": "3 La at 2.42 Å"}, "lowest_mixture_of_other_formulas": [{"formula": "La2SeF4", "space_group": "R-3m", "share_of_atoms": 0.583, "formation_energy_eV_per_atom": -4.026, "structure_is_by_analogy": true}, {"formula": "La2Se3", "space_group": "Pnma", "share_of_atoms": 0.417, "formation_energy_eV_per_atom": -2.348, "structure_is_by_analogy": true}], "energy_above_that_mixture_meV_per_atom": -3}, "measured": ["Measured on LaSeF (P4/nmm): band gap 2.3 eV (powder, diffuse reflectance).", "Measured on LaSeF (P4/nmm): band gap 2.2 eV."], "notes_on_the_results": {"notes": ["Through its 6 Se and 3 F, La shares faces with 8 La, and corners with 12 La.", "The crystal lies 16 meV per atom above another structure of this formula, one from the Materials Project in space group P6_3/mmc. That structure has a formation energy of −3.346 eV per atom and 21.2 Å³ per atom, and is listed with 6 atoms in its primitive cell. On its own mesh of k-points, that structure's gap is 2.1 eV in r²SCAN.", "No moments survive from a start with parallel spins.", "The band gap is direct, at Γ."]}, "run_times": {"relaxation_and_ground_state": ["The learned potential PET-MAD, first guess at the structure, which DFT may not use (3 atoms): 15 s on 4 vCPUs (AMD EPYC).", "r²SCAN single point, 2 runs (3 atoms): 7 s (6×6×6 k-mesh, spin-polarised) and 7 s (9×9×9 k-mesh) on 4 vCPUs (AMD EPYC).", "r²SCAN relaxation (3 atoms, 6×6×6 k-mesh, 3 steps): 7 s on 4 vCPUs (AMD EPYC).", "r²SCAN single point with band energies, 2 runs (3 atoms, 6×6×6 k-mesh): 5 s (bands at 3 k-points) and 6 s (bands at 92 k-points) on 4 vCPUs (AMD EPYC).", "Together these used 3.1 vCPU-minutes."]}}